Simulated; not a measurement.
{"formula": "NaBaPuCl6", "space_group": "P-31c", "property": "electric field gradients and quadrupole couplings", "method": {"name": "r²SCAN+U (U = 1 eV on Pu)", "program": "dft", "known_error": "In our tests on 74 crystals, none a known magnet or with a U, 83 quadrupole couplings lay typically 10% from the measured ones, but small ones can be far off, and in four salts with nearly degenerate d orbitals Fe's Mössbauer splittings were mostly 1.6 to 3 times too large."}, "notes": ["The gradients are for atoms at rest. Vzz is the tensor's principal value of largest size. A coupling is the size of eQVzz/h, for the isotope's tabulated quadrupole moment Q (Stone, IAEA, INDC(NDS)-0833, 2021).", "Spin–orbit coupling is left out, which can move the gradients at and beside Pu. In our tests it moved some heavy elements' by next to nothing, and Bi's in Bi₂Se₃ by over half.", "The remaining notes are on the crystal's structure and ground state.", "With spin–orbit coupling a gap in r²SCAN+U is usually too narrow, so it needn't be nearer the real one than the gap without.", "r²SCAN+U can choose the wrong magnetic order, or give one to a crystal that really has none."], "caution": "The crystal's structure or ground state is in some doubt; see the notes after the results.", "values": {"sites": {"Na": {"Vzz_1e21_V_per_m2": 0.07, "asymmetry": 0.11, "isotope": "23Na", "quadrupole_coupling_size_MHz": 0.175, "highest_NQR_line_MHz": 0.088}, "Ba": {"Vzz_1e21_V_per_m2": -0.4, "asymmetry": 0.04, "isotope": "137Ba", "quadrupole_coupling_size_MHz": 2.28, "highest_NQR_line_MHz": 1.14}, "Pu": {"Vzz_1e21_V_per_m2": null}, "Cl": {"Vzz_1e21_V_per_m2": 3.96, "asymmetry": 0.74, "isotope": "35Cl", "quadrupole_coupling_size_MHz": 7.82, "highest_NQR_line_MHz": 4.25}}}, "structure": {"cell": {"a": 7.127, "c": 13.211}, "sites": [["Na", "2c", "1/3", "2/3", 0.25], ["Ba", "2b", 0, 0, 0], ["Pu", "2d", "2/3", "1/3", 0.25], ["Cl", "12i", 0.0059, 0.3587, 0.6339]], "relaxed_in": "r²SCAN+U (U = 1 eV on Pu)", "starting_structure": "a calculated one from the Alexandria database"}, "ground_state": {"method": "r²SCAN+U", "program": "dft", "energy_above_hull_meV_per_atom": 41, "magnetic_order": "ferromagnetic", "kind_of_order_is_decided_in_this_method": false}, "notes_on_the_results": {"notes": ["In 10²¹ V/m², Vzz comes out as +8.12 (asymmetry 0.07) at Pu. That isn't given as a value, since the f shell may be partly filled, and this calculation can't be relied on for which of its orbitals are filled.", "By Löwdin's projections, Cl's p orbital along the axis of Vzz holds 1.78 electrons, and the two across it 1.86 each on average. These counts move charge from anions to cations, so they compare only between sites with like neighbours, and to about 0.03 electron. In our tests an imbalance of under 0.2 electron followed the gradient poorly.", "The gradients are those of the magnetic state, whose order, uneven filling of the orbitals or slight distortion can give a site a gradient or an asymmetry that the structure's symmetry forbids. Where it makes a site's atoms differ, the largest is given. Vzz runs from +3.14 to +3.96 at Cl. An NQR line leaves out the hyperfine field of that order, which would split it.", "The remaining notes are on the crystal's structure and ground state.", "The ground state's moments on plutonium are the spins alone, without the orbital moments that spin–orbit coupling brings. The real moments on plutonium, and their order, may be quite different, or they may vanish.", "The magnetic order is undecided, since the lowest states are too close to rank with confidence. The spins lie 7.1 Å or more apart and hardly couple, so they would be paramagnetic at all but the lowest temperatures.", "An order of the f orbitals strains the crystal by up to 0.5% and shifts atoms by up to 0.01 Å, which is averaged out in the structure that is given.", "The electrons with a U may settle in several states, and this is the lowest that a search found in this cell."]}, "run_times": {"this_property": ["r²SCAN+U single point with electric field gradients (18 atoms, 75 k-points, spin-polarised): 1.9 min on 16 vCPUs (Intel Xeon).", "r²SCAN+U single point (18 atoms, 75 k-points, spin-polarised): 1.7 min on 16 vCPUs (Intel Xeon).", "Together these used 58 vCPU-minutes."]}}